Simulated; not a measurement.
{"formula": "YZrRu4", "space_group": "F-43m", "property": "Mössbauer parameters", "of": {"nucleus": "99Ru"}, "method": {"name": "r²SCAN", "program": "dft", "known_error": "In our tests its isomer shifts missed 11 measured ones by 0.06 mm/s on average, of a range of 1.9."}, "notes": ["The parameters are for atoms at rest. Velocities are for the γ ray of 89.4 keV. The coupling is eQVzz, for the excited level's tabulated quadrupole moment Q of +231 mb (Stone, IAEA, INDC(NDS)-0833, 2021).", "The isomer shift is against Ru metal, from the density at the nucleus by a straight line that is fitted to the measured shifts of 11 sites. Four of those are complex ions, which we calculated in salts of our own choice. We haven't compared this nucleus's calculated couplings with measured ones."], "structure": {"cell": {"a": 7.411}, "sites": [["Y", "4a", 0, 0, 0], ["Zr", "4c", 0.25, 0.25, 0.25], ["Ru", "16e", 0.6247, 0.6247, 0.6247]], "relaxed_in": "r²SCAN", "starting_structure": "a calculated one from the Alexandria database"}, "values": {"sites": {"Ru": {"isomer_shift_mm_per_s": 0.16, "quadrupole_coupling_mm_per_s": -0.23, "Vzz_1e21_V_per_m2": -2.91, "asymmetry": 0, "Vzz_axis": "along ⟨111⟩"}}}, "ground_state": {"method": "r²SCAN", "program": "dft", "energy_above_hull_meV_per_atom": 82, "magnetic_order": "none"}, "notes_on_the_results": {"notes": ["By Löwdin's projections, Ru's d orbitals hold 7.30 electrons, and dxy + dx²−y² − (dxz + dyz)/2 − dz² is +0.22, with z along the axis of Vzz. These counts move charge from anions to cations, so they compare only between sites with like neighbours, and to about 0.03 electron. A positive imbalance makes Vzz more positive, but uneven p orbitals, which aren't counted, often outweigh it."]}, "run_times": {"this_property": ["r²SCAN single point with electric field gradients, 2 runs (6 atoms): 17 s (12×12×12 k-mesh) and 32 s (16×16×16 k-mesh) on 4 vCPUs (Intel Xeon).", "r²SCAN single point (6 atoms, 1,024 k-points): 12 s on 4 vCPUs (Intel Xeon).", "Together these used 4.1 vCPU-minutes."]}}